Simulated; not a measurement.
{"formula": "K2TlCuF6", "space_group": "Fm-3m", "property": "band gap", "method": {"name": "HSE06, without phonons or spin–orbit coupling", "program": "dft", "known_error": "In our tests on 44 magnetic insulators of 3d metals, HSE06 missed the measured gap, mostly an edge of absorption, by 0.7 eV on average, and was usually too wide."}, "notes": ["Whether the gap is direct is judged in the zone of the magnetic cell, which is twice as large as the crystal's primitive cell and folds its bands.", "Spin–orbit coupling, which is left out, may narrow or close this gap.", "In our tests on 202 insulators with thallium, it took 0.15 eV off the gap in the median, and up to 1.0.", "HSE06 with spin–orbit coupling isn't set up here for magnets.", "The remaining notes are on the crystal's structure and ground state.", "Without a U, r²SCAN can turn an insulating oxide or halide with moments into a metal.", "r²SCAN can give a metal moments that are too large, or that the real one lacks, and can choose the wrong order."], "caution": "The crystal's structure or ground state is in some doubt; see the notes after the results.", "values": {"band_gap_eV": 0.76, "gap_type": "indirect", "least_direct_gap_eV": 0.99, "band_gap_with_spin_orbit_eV": null, "sizes_of_the_largest_moments_within_atomic_spheres_μB": {"Cu": 0.81, "Tl": 0.18}}, "structure": {"cell": {"a": 8.65}, "sites": [["K", "8c", 0.25, 0.25, 0.25], ["Tl", "4a", 0, 0, 0], ["Cu", "4b", 0.5, 0.5, 0.5], ["F", "24e", 0.2712, 0, 0]], "relaxed_in": "r²SCAN", "starting_structure": "a calculated one from the Open Quantum Materials Database"}, "ground_state": {"method": "r²SCAN", "program": "dft", "energy_above_hull_meV_per_atom": 95, "band_gap_eV": 0.0, "band_gap_with_spin_orbit_eV": 0.0, "magnetic_order": "antiferromagnetic"}, "notes_on_the_results": {"notes": ["The structure was relaxed as a metal's, since r²SCAN leaves it no gap.", "The remaining notes are on the crystal's structure and ground state.", "In its magnetic order, a distortion strains the crystal by up to 1.7% and shifts atoms by up to 0.06 Å, which is averaged out in the structure that is given."]}, "run_times": {"this_property": ["HSE06 single point with band energies, 2 runs (20 atoms, 75 k-points, spin-polarised): 81 s (bands at 10 k-points) and 1.8 min (bands at 5 k-points) on 16 vCPUs (Intel Xeon).", "HSE06 single point with band energies (20 atoms, 75 k-points, bands at 10 k-points, spin-polarised): 57 s on 32 vCPUs (Intel Xeon).", "PBEsol+U single point, 2 runs (20 atoms, 8 k-points, spin-polarised): 9 to 11 s each on 4 vCPUs (Intel Xeon).", "PBEsol+U search for the lowest filling of the orbitals (20 atoms, 8 k-points, spin-polarised, light settings): 2.2 min on 4 vCPUs (Intel Xeon).", "Together these used 91 vCPU-minutes."]}}